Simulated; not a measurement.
{"formula": "CoTaWO6", "space_group": "P4_2nm", "property": "Bader charges", "method": {"name": "r²SCAN+U (U = 2.3 eV on Co and 3 eV on W), with Bader's analysis of the density", "program": "our DFT code", "known_error": "In our tests on over 100 crystals, our DFT code's and VASP's mean charges of an element differed by 0.01 e in the median, and by about 0.3 e at most, in perchlorates, where our DFT code's match a calculation with all the electrons."}, "notes": ["A Bader charge is not an oxidation state: in a salt it's usually smaller, and in an alloy it also counts how the atoms share the space.", "Our own script averages the atoms' charges, and gives any maximum of the density on a bond between two like atoms of a non-metal or metalloid to those atoms.", "The values leave out spin–orbit coupling.", "The remaining notes are on the crystal's structure and ground state.", "The gap in r²SCAN+U may be too narrow, but a U on Mo or W can also open a gap in a crystal that is really a metal.", "The magnetic orders were compared without spin–orbit coupling, which is strong on W, and can change which is lowest.", "r²SCAN+U can choose the wrong magnetic order, or give one to a crystal that really has none."], "caution": "The crystal's structure or ground state is in some doubt; see the notes after the results.", "values": {"mean_charges_e": {"Co": 1.46, "Ta": 3.05, "W": 2.92, "O": -1.24}, "mean_basin_volumes_Å3": {"Co": 9.1, "Ta": 9.0, "W": 9.7, "O": 12.3}}, "structure": {"cell": {"a": 4.673, "c": 9.316}, "sites": [["Co", "2a", 0, 0, 0], ["Ta", "2a", 0, 0, 0.3369], ["W", "2a", 0, 0, 0.6662], ["O", "4c", 0.1923, 0.1923, 0.4979], ["O", "4c", 0.204, 0.204, 0.8247], ["O", "4c", 0.2109, 0.2109, 0.1763]], "relaxed_in": "r²SCAN+U (U = 2.3 eV on Co and 3 eV on W)", "starting_structure": "a calculated one from the Alexandria database"}, "ground_state": {"method": "r²SCAN+U", "program": "our DFT code", "energy_above_hull_meV_per_atom": 15, "magnetic_order": "antiferromagnetic"}, "notes_on_the_results": {"notes": ["The remaining notes are on the crystal's structure and ground state.", "The lowest calculated mixture of competing phases rests on the fitted energy of Co, with which that metal's compounds are usually off by 0.1 eV for each of its atoms, and seldom by over 0.3. Alloys and other metal-rich compounds of Co are left out in r²SCAN+U, and one of them might lower the mixture."]}, "run_times": {"this_property": ["Our DFT code, r²SCAN+U single point with Bader charges (36 atoms, 100 k-points, spin-polarised): 43 s on 16 vCPUs (AMD EPYC)."]}}